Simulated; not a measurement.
{"formula": "Ti5In", "space_group": "P-62m", "property": "plasma frequency and Fermi velocity", "method": {"name": "r²SCAN", "program": "The DFT code and BoltzTraP2 26.3.1", "known_error": "In our tests on 28 metals, its plasma frequencies missed the measured ones by 13% in the median and were mostly too high, most of all in the magnets Fe and FeSn, at 1.7 and 2.6 times the measured."}, "notes": ["BoltzTraP2 interpolated the bands from 323 irreducible k-points. The sums over the Fermi surface are at 300 K, without spin–orbit coupling, averaged over magnetic domains. The plasma frequency is Drude's, unscreened. All electrons are taken to have one mean free path λ, which isn't calculated. Correlations that make electrons heavier are left out.", "These are the figures of the magnetic order that is given, and can change much with that order."], "caution": "The crystal's structure or ground state is in some doubt; see the notes after the results.", "values": {"plasma_frequency_eV": 2.54, "rms_fermi_velocity_1e5_m_per_s": 2.44, "resistivity_times_mean_free_path_1e-16_ohm_m2": 19.3, "lowest_plasma_frequency_eV": 2.33, "highest_plasma_frequency_eV": 2.92, "resistivity_times_mean_free_path_along_best_axis_1e-16_ohm_m2": 15.9, "resistivity_times_mean_free_path_along_worst_axis_1e-16_ohm_m2": 21.6, "spin_polarisation_of_current_percent": 3}, "structure": {"cell": {"a": 5.105, "c": 4.766}, "sites": [["Ti", "2c", "1/3", "2/3", 0], ["Ti", "3g", 0.3293, 0, 0.5], ["In", "1a", 0, 0, 0]], "relaxed_in": "r²SCAN", "starting_structure": "a calculated one from the Open Quantum Materials Database"}, "ground_state": {"method": "r²SCAN", "program": "dft", "energy_above_hull_meV_per_atom": 53, "magnetic_order": "ferrimagnetic", "kind_of_order_is_decided_in_this_method": false}, "notes_on_the_results": {"notes": ["The plasma frequency is 2.33 eV in the ab plane and 2.92 along c, with a root mean square of 2.54.", "The resistivity times λ is 21.6 × 10⁻¹⁶ Ω m² in the ab plane and 15.9 along c, with a harmonic mean of 19.3.", "The mean plasma frequency is 1.82 eV for the majority spin and 1.77 eV for the minority spin, which add in squares. In these sums the two spins have 0.41 and 0.33 states per eV and atom, with root-mean-square velocities of 2.35 and 2.54 × 10⁵ m/s. With one relaxation time, the current's spin polarisation is 3%, in favour of the majority spin.", "The remaining notes are on the crystal's structure and ground state.", "Another structure of this formula, one from Alexandria in space group Cmmm, lies 46 meV per atom below the crystal.", "The magnetic order is undecided, since the lowest states are too close to rank with confidence. DFT often gives a metal weak moments that the real one lacks, so this one's may not be real."]}, "run_times": {"this_property": ["r²SCAN single point with band energies, 3 runs (6 atoms, 1,100 k-points, spin-polarised): from 25 s (bands at 320 k-points) to 28 s (bands at 120 k-points) on 16 vCPUs (AMD EPYC), summing to 80 s.", "BoltzTraP2, band interpolation and Boltzmann transport, 2 runs (6 atoms, 12 bands): 5 s (120 irreducible k-points) and 5 s (323 irreducible k-points) on 4 vCPUs (AMD EPYC).", "Together these used 22 vCPU-minutes."]}}